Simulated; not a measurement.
{"formula": "Sc2Co3", "space_group": "Immm", "property": "orbital make-up of the electronic states", "method": {"name": "r²SCAN, with Löwdin's projections of the states", "program": "our DFT code", "known_error": "In our tests on 61 crystals, our DFT code and VASP agreed within 0.05 eV on a centre and 1 point on a share nine times in ten, but another choice of orbitals often changes a share by 10 to 60% of itself, and typically moves a centre by 0.1 eV, or by 0.3 for an early metal's d and 0.7 for a metal's p."}, "notes": ["Our DFT code projects the states on free atoms' orbitals, made orthogonal by Löwdin's method, and our own script averages over energy, so counts and shares are approximate.", "A shell's centre is the mean energy of the middle 80% of its filled states, over all its element's atoms, and its marks are the means around their 10% and 90% points. Its count includes its share of the bonds, so a formally empty shell has one too.", "Energies are from the Fermi level, and states are counted down to −12 eV, or −17 for Sc 3d. A shell may have gaps between its marks, so its centre is a mean and needn't be a level. Weight in a distant band can pull a mark far out, and the centre too.", "Densities of states are of both spins, and are converged to about 5%, except beside narrow peaks and in dips. Those at the Fermi level are averaged over about 0.1 eV, so beside a steep edge they take in its tail.", "The rest of the states lies in shells that aren't named, such as most elements' outer s, or in no orbital, as between the atoms. Most metals' empty p shells aren't projected on, so their neighbours' counts and shares take in part of that weight.", "The d shell of Sc is wide enough to take in part of the neighbours' states, so its weight in the filled states and at the Fermi level can be too high.", "The remaining notes are on the crystal's structure and ground state.", "r²SCAN puts the magnetic metals Cr, Fe and Co too low in energy beside many of their compounds, so one that has been made can seem unstable, most of all where that element is among its competing phases.", "r²SCAN can give a metal moments that are too large, or that the real one lacks, and can choose the wrong order."], "caution": "The crystal's structure or ground state is in some doubt; see the notes after the results.", "values": {"filled_shells": {"Sc 3d": {"electrons_per_atom": 1.9, "centre_eV": -2.04, "lower_mark_eV": -4.0, "upper_mark_eV": -0.3}, "Co 3d": {"electrons_per_atom": 7.8, "centre_eV": -2.44, "lower_mark_eV": -4.0, "upper_mark_eV": -1.0}}, "states_at_the_fermi_level_per_eV_per_atom": 0.61, "mean_states_per_eV_per_atom_in_ranges_from_the_fermi_level": {"−1.5 to 0 eV": 0.91, "−0.3 to 0 eV": 0.81, "0 to 0.3 eV": 0.51, "0 to 1.5 eV": 1.08}, "shares_at_the_fermi_level_percent": {"Co 3d": 50, "Sc 3d": 30, "the rest": 20}, "states_at_the_fermi_level_per_eV_per_atom_of_its_element": {"Sc 3d": 0.45, "Co 3d": 0.51}}, "structure": {"cell": {"a": 4.042, "b": 4.742, "c": 8.005}, "sites": [["Sc", "4i", 0, 0, 0.3046], ["Co", "2b", 0, 0.5, 0.5], ["Co", "4g", 0, 0.2595, 0]], "relaxed_in": "r²SCAN", "starting_structure": "a calculated one from the Alexandria database"}, "ground_state": {"method": "r²SCAN", "program": "our DFT code", "energy_above_hull_meV_per_atom": 66, "magnetic_order": "antiferromagnetic", "kind_of_order_is_decided_in_this_method": false}, "notes_on_the_results": {"notes": ["Within 1.5 eV of the Fermi level the density of states, per eV and atom and averaged over about 0.1 eV, is highest (1.69) at +1.05 eV. Within 1.5 eV of the Fermi level it is lowest (0.49) at +0.15 eV.", "The remaining notes are on the crystal's structure and ground state.", "The magnetic order is undecided, since the lowest states are too close to rank with confidence.", "Against the structure on which the magnetic orders were first compared, the lowest one's relaxation strains the crystal by up to 3.6%."]}, "run_times": {"this_property": ["Our DFT code, r²SCAN single point with density of states (10 atoms, 360 k-points, 1,792-point k-mesh for the density of states, spin-polarised): 37 s on 16 vCPUs (Intel Xeon)."]}}